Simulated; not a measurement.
{"formula": "K2BaHg2Se4", "space_group": "C2/m", "property": "refractive index and optical absorption", "method": {"name": "r²SCAN+rVV10 by independent particles, moved to HSE06's gap, without excitons, local fields, phonons or spin–orbit coupling", "program": "dft", "known_error": "In our tests on 54 crystals with direct gaps over 1.2 eV, it missed the refractive index measured below the gap by 3% on average, while Abbe numbers were about a quarter too high, and absorption near the edge was often only half the measured."}, "notes": ["If p, d or f levels of Hg form a band edge, spin–orbit coupling mixes them, which can shrink the spread between polarisations.", "The onsets share the error of HSE06's gap. In our tests on 150 semiconductors to which it gave 1 to 4 eV, HSE06 missed the measured gap by 0.3 eV on average, and was up to about 1 eV too narrow in ionic ones.", "The remaining notes are on the crystal's structure and ground state.", "Without spin–orbit coupling, a narrow gap in r²SCAN+rVV10 of a compound of Sb, Te, Hg or Tl can be too wide as well as too narrow."], "caution": "Some of these results are doubtful; see the notes after them.", "values": {"refractive_index_at_long_wavelengths": 2.47, "electronic_permittivity": 6.08, "refractive_index_at_589_nm": 2.85, "refractive_index_at_589_nm_by_polarisation": {"at 30° from a": 2.54, "at 50° from c": 2.95, "along b": 3.03}, "birefringence_at_long_wavelengths": 0.253, "birefringence_at_589_nm": 0.487, "abbe_number": null, "onset_of_direct_absorption_at_1_per_μm_eV": 1.66, "onset_above_band_gap_eV": 0.13, "onset_of_direct_absorption_at_10_per_μm_eV": 2.45, "direct_absorption_at_589_nm_per_μm": 7.3, "efficiency_of_an_ideal_solar_cell_0.5_μm_thick_by_direct_absorption_percent": 27.0}, "structure": {"cell": {"a": 16.826, "b": 4.409, "c": 8.045, "beta": 110.06}, "sites": [["K", "4i", 0.1263, 0, 0.5554], ["Ba", "2a", 0, 0, 0], ["Hg", "4i", 0.3306, 0, 0.0055], ["Se", "4i", 0.2129, 0, 0.2061], ["Se", "4i", 0.4724, 0, 0.2673]], "relaxed_in": "r²SCAN+rVV10", "starting_structure": "a calculated one from the Alexandria database"}, "ground_state": {"method": "r²SCAN+rVV10", "program": "dft", "energy_above_hull_meV_per_atom": 30, "magnetic_order": "none"}, "notes_on_the_results": {"notes": ["Every transition is moved up by 0.50 eV, which makes the least direct gap 1.59 eV, as in HSE06. The band gap in HSE06 is 1.53 eV, and without phonons nothing is absorbed between the two.", "The transition across r²SCAN+rVV10's least direct gap, at Γ, is allowed: its Kane energy 2|p|²/m is 1.46 eV, as a mean over polarisations. Another strong transition lies only 0.10 eV higher, and isn't counted.", "Some polarisation reaches 1 per μm at 1.60 eV, and at 1.89 eV all of them do, a spread of 0.30 eV. The first polarisation lies nearly perpendicular to the ab plane and the last at 4° from a, 89° apart.", "Up to 9 eV, the mean ε₂, smoothed by 0.1 eV, has peaks of 5.6 at 3.8 eV, 6.4 at 5.2 eV and 6.0 at 7.0 eV.", "Light of 589 nm lies above the direct gap, so the index there is the real part of a complex one, which we haven't tested and which can change fast with the wavelength. The mean index doesn't rise from 656 nm to 486, where it is 2.82 and 2.80, so it has no Abbe number.", "Sunlight (AM1.5G) offers 28.1 mA/cm² above the band gap of 1.53 eV, of which a film 500 nm thick on a mirror, with no reflection at its front, absorbs 23.9 by direct transitions. With only the radiative loss of a perfect absorber with that gap, a film's efficiency would be 27.0%.", "Spin–orbit coupling, which is left out, narrows the least direct gap by 0.09 eV, and may move the onsets by as much."]}, "run_times": {"this_property": ["HSE06 single point with band energies (9 atoms, 72 k-points, bands at 4 k-points): 30 s on 16 vCPUs (Intel Xeon).", "r²SCAN+rVV10 single point with independent-particle optics (9 atoms, 64 k-points, 32-point k-mesh for the optics, 121 bands, k·p interpolation between the k-points): 24 s on 4 vCPUs (AMD EPYC).", "r²SCAN+rVV10 single point with independent-particle optics (9 atoms, 64 k-points, 1 k-point for the optics, 20 empty bands): 16 s on 4 vCPUs (AMD EPYC).", "Together these used 11 vCPU-minutes."]}}